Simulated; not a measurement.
{"formula": "BaAuTeF", "space_group": "P4/nmm", "property": "refractive index and optical absorption", "method": {"name": "r²SCAN+rVV10 by independent particles, moved to HSE06's gap, without excitons, local fields, phonons or spin–orbit coupling", "program": "dft", "known_error": "In our tests on 54 crystals with direct gaps over 1.2 eV, it missed the refractive index measured below the gap by 3% on average, while Abbe numbers were about a quarter too high, and absorption near the edge was often only half the measured."}, "notes": ["If p, d or f levels of Au and Te form a band edge, spin–orbit coupling mixes them, which can brighten a weak or forbidden transition, though not one that parity forbids, and can shrink the spread between polarisations.", "The onsets share the error of HSE06's gap. In our tests on 150 semiconductors to which it gave 1 to 4 eV, HSE06 missed the measured gap by 0.3 eV on average, and was up to about 1 eV too narrow in ionic ones.", "The remaining notes are on the crystal's structure and ground state.", "Without spin–orbit coupling, a narrow gap in r²SCAN+rVV10 of a compound of Sb, Te, Hg or Tl can be too wide as well as too narrow."], "caution": "Some of these results are doubtful; see the notes after them.", "values": {"refractive_index_at_long_wavelengths": 2.73, "electronic_permittivity": 7.47, "refractive_index_at_589_nm": 3.12, "refractive_index_at_589_nm_by_polarisation": {"across c": 3.26, "along c": 2.83}, "birefringence_at_long_wavelengths": 0.221, "birefringence_at_589_nm": 0.428, "abbe_number": null, "onset_of_direct_absorption_at_1_per_μm_eV": 1.9, "onset_above_band_gap_eV": 0.43, "onset_of_direct_absorption_at_10_per_μm_eV": 2.77, "direct_absorption_at_589_nm_per_μm": 2.2, "efficiency_of_an_ideal_solar_cell_0.5_μm_thick_by_direct_absorption_percent": 18.1}, "structure": {"origin_choice": 2, "cell": {"a": 4.563, "c": 9.161}, "sites": [["Ba", "2c", 0.25, 0.25, 0.3486], ["Au", "2a", 0.75, 0.25, 0], ["Te", "2c", 0.25, 0.25, 0.8128], ["F", "2b", 0.75, 0.25, 0.5]], "relaxed_in": "r²SCAN+rVV10", "starting_structure": "a calculated one from the Alexandria database"}, "ground_state": {"method": "r²SCAN+rVV10", "program": "dft", "energy_above_hull_meV_per_atom": 56, "magnetic_order": "none"}, "notes_on_the_results": {"notes": ["Every transition is moved up by 0.58 eV, which makes the least direct gap 1.46 eV, as in HSE06. That is also its band gap.", "The transition across r²SCAN+rVV10's least direct gap, at Γ, is forbidden or nearly so: its Kane energy 2|p|²/m is under 0.01 eV. The first transition at that point whose mean Kane energy is 1 eV or more lies 0.39 eV higher.", "Direct absorption that is under 1 per μm, but can still matter in a thick piece, begins at the least direct gap of 1.46 eV.", "Some polarisation reaches 1 per μm at 1.88 eV, and at 2.58 eV all of them do, a spread of 0.71 eV. By axis, it is first reached at 1.88 eV across c and 2.58 eV along c.", "Up to 8 eV, the mean ε₂, smoothed by 0.1 eV, has peaks of 11 at 3.2 eV, 11 at 4.4 eV and 7.2 at 7.3 eV.", "Light of 589 nm lies above the direct gap, so the index there is the real part of a complex one, which we haven't tested and which can change fast with the wavelength. The mean index rises by 0.3166 from 656 to 486 nm, for an Abbe number of 6.7, which doesn't count, since the crystal absorbs at or near those wavelengths.", "Sunlight (AM1.5G) offers 30.3 mA/cm² above the band gap of 1.46 eV, of which a film 500 nm thick on a mirror, with no reflection at its front, absorbs 17.0. With only the radiative loss of a perfect absorber with that gap, a film's efficiency would be 18.1%.", "Spin–orbit coupling, which is left out, narrows the least direct gap by 0.13 eV, and may move the onsets by as much."]}, "run_times": {"this_property": ["HSE06 single point (8 atoms, 72 k-points): 11 s on 16 vCPUs (AMD EPYC).", "r²SCAN+rVV10 single point with independent-particle optics (8 atoms, 192 k-points, 48-point k-mesh for the optics, 98 bands, k·p interpolation between the k-points): 74 s on 4 vCPUs (Intel Xeon).", "r²SCAN+rVV10 single point with independent-particle optics (8 atoms, 192 k-points, 1 k-point for the optics, 23 empty bands): 21 s on 4 vCPUs (Intel Xeon).", "Together these used 9.3 vCPU-minutes."]}}